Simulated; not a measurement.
{"formula": "K2Ba2NpO6", "space_group": "C2/m", "property": "effective masses", "method": {"name": "r²SCAN without spin–orbit coupling or phonons, as the bare bands' conductivity masses, averaged over each edge's carriers at 300 K", "program": "The DFT code and BoltzTraP2 26.3.1"}, "notes": ["A carrier's mass is the harmonic mean over directions.", "The distance to the next band is the least at one k-point, among the states within 0.1 eV of the edge.", "A density-of-states mass is that of one band with both spins which would hold as many carriers.", "The moments are held in their order, which a real crystal may have lost at 300 K. Another order, even of nearly the same energy, can halve or double a heavy mass.", "Values are capped at 50 mₑ. A heavier mass is only rough, and the interpolation's noise can make it far too light.", "In reality an actinide's 5f bands are much changed by spin–orbit coupling and by correlation, which are left out, so the figures for any edge that is made of them are only a rough guide.", "Coordinates of k are in the reciprocal axes of the conventional cell.", "The remaining notes are on the crystal's structure and ground state.", "A partly filled 5f shell has several states in r²SCAN, and a calculation can end in one that is up to 0.1 eV per atom above the lowest, with another gap and another ranking of the magnetic orders.", "The ground state's moments on neptunium are the spins alone, without the orbital moments that spin–orbit coupling brings. The real moments on neptunium, and their order, may be quite different, or they may vanish.", "r²SCAN puts the filled 5f levels of neptunium too high and the empty ones too low, so the real gap may be much wider than r²SCAN's, as it was by 1.5 to 2 eV in our tests of three dioxides.", "With spin–orbit coupling a gap in r²SCAN is usually too narrow, so it needn't be nearer the real one than the gap without.", "r²SCAN can choose the wrong magnetic order, or give one to a crystal that really has none."], "caution": "Some of these results are doubtful; see the notes after them.", "structure": {"cell": {"a": 6.674, "b": 11.093, "c": 6.562, "beta": 106.12}, "sites": [["K", "4g", 0, 0.1551, 0], ["Ba", "4h", 0, 0.3385, 0.5], ["Np", "2c", 0, 0, 0.5], ["O", "4i", 0.1998, 0, 0.3098], ["O", "8j", 0.1802, 0.1392, 0.6761]], "relaxed_in": "r²SCAN", "starting_structure": "a calculated one from the Alexandria database"}, "values": {"electron_mass_mₑ": 11, "electron_masses_by_direction_mₑ": {"at 8° from the normal to the bc plane": 9.3, "along b": 12, "at 8° from c": 13}, "electron_density_of_states_mass_mₑ": 4.1, "effective_density_of_conduction_states_at_300_K_per_cm3": 2.1e+20, "conduction_bottom_at": "zone-boundary point k = (0, 1, 0)", "distance_to_the_next_conduction_band_of_its_spin_eV": 0.0, "distance_to_the_conduction_bottom_of_the_other_spin_eV": 0.1, "hole_mass_mₑ": "over 50", "hole_masses_by_direction_mₑ": {"along a": "over 50", "along b": "over 50", "normal to the ab plane": "over 50"}, "hole_density_of_states_mass_mₑ": 25, "effective_density_of_valence_states_at_300_K_per_cm3": 3.2e+21, "valence_top_at": "Γ", "distance_to_the_next_valence_band_of_its_spin_eV": 0.86, "distance_to_the_valence_top_of_the_other_spin_eV": 0.82}, "ground_state": {"method": "r²SCAN", "program": "dft", "energy_above_hull_meV_per_atom": 46, "magnetic_order": "ferromagnetic", "kind_of_order_is_decided_in_this_method": false}, "notes_on_the_results": {"notes": ["Holes, whose edge lies at Γ: 760 mₑ along a, 930 along b and 50000 normal to the ab plane, with a harmonic mean of 1200. Their density-of-states mass, that of one band with both spins which would hold as many carriers as all their valleys do, is 25.1 mₑ. At the edge's own wavevector, the next band of its spin lies 0.97 eV lower. Among the states within 0.1 eV of the edge, that vertical distance falls to about 0.86 eV. The other spin's edge lies about 0.82 eV lower.", "HSE06 puts the valence top at zone-boundary point k = (0, 1, 0), so the holes' masses may differ from these.", "The gap of these bands, 2.19 eV, is well under HSE06's, 4.15, so their edges may be other states than the real ones, or have other shapes.", "The remaining notes are on the crystal's structure and ground state.", "The magnetic order is undecided, since the lowest states are too close to rank with confidence."], "on_the_method": {"known_error": "We have no test on magnets or on bands as narrow as its electrons' and holes', whose masses depend strongly on the functional, and whose real carriers often hop as small polarons."}}, "run_times": {"this_property": ["r²SCAN single point with band energies, 4 runs (11 atoms, 192 k-points, spin-polarised): from 39 s (bands at 75 k-points) to 84 s (bands at 320 k-points) on 16 vCPUs (Intel Xeon), summing to 3.8 min.", "BoltzTraP2, band interpolation and Boltzmann transport (11 atoms, 9 bands, 170 irreducible k-points): 5 s on 4 vCPUs (AMD EPYC).", "Together these used 62 vCPU-minutes."]}}